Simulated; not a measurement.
{"formula": "NbB2", "space_group": "P6/mmm", "property": "surface energy and work function", "of": {"face": "(1 0 -1 0)", "termination": "half a plane of Nb, with B at 0.89 Å beneath it as cut"}, "method": {"name": "r²SCAN on a slab", "program": "dft", "known_error": "In our r²SCAN tests, work functions were 0.2 eV too low on average and up to 0.7 (37 faces of 16 crystals), and five elements' mean surface energies within 21% of measurement; compounds' are untested."}, "notes": ["The surface stress is rough: in our test on one face of a metal, it went from 0.8 to 1.9 N/m with the mesh and the thickness.", "The cut leaves half of one plane on each side, and a face that ends in a whole plane can have very different values.", "The slab is bare and stoichiometric. A learned potential (PET-OMat) chose its cut and starting positions, from which r²SCAN relaxed it. A reconstruction may have been missed, and no other thickness was tried."], "values": {"surface_energy_J_per_m2": 2.82, "work_function_eV": 3.5, "tensile_surface_stress_averaged_over_directions_N_per_m": 3.4, "outer_atoms_move_out_from_slab_middle_A": {"Nb": -0.21}}, "measured": ["Measured on NbB2 (P6/mmm): work function 3.65 eV (thermionic emission).", "Measured on NbB2 (P6/mmm): work function 4.07 eV (298 K).", "Measured on NbB2 (P6/mmm): work function 3.65 eV (probably effective work function, type uncertain, thermionic emission)."], "structure": {"cell": {"a": 3.103, "c": 3.322}, "sites": [["Nb", "1a", 0, 0, 0], ["B", "2d", "1/3", "2/3", 0.5]], "relaxed_in": "r²SCAN", "starting_structure": "a calculated one from the Materials Project", "slab": {"atoms": 36, "thickness_A": 16.1, "surface_cell": {"a": 3.1, "b": 6.64, "gamma": 90.0}}}, "ground_state": {"method": "r²SCAN", "program": "dft", "energy_above_hull_meV_per_atom": 0, "magnetic_order": "none"}, "notes_on_the_results": {"notes": ["The cut breaks 58.2 Nb–B (2.44 Å), 29.1 Nb–Nb (3.10 to 3.32 Å) and 9.7 B–B (1.79 Å) bonds per nm², for the two new faces together."]}, "run_times": {"this_property": ["The learned potential PET-OMat, screening and relaxations of candidate slabs, 3 runs (at most 112 atoms): from 25 s (1 face) to 93 s (12 faces) on 16 vCPUs (AMD EPYC), summing to 2.4 min.", "r²SCAN relaxation in a fixed cell, 3 runs (cell with vacuum): from 17 s (15 atoms, 144 k-points, 4 steps) to 2.3 min (24 atoms, 144 k-points, 6 steps) on 16 vCPUs, summing to 4.2 min.", "r²SCAN single point, 2 runs (cell with vacuum): 24 s (24 atoms, 324 k-points) and 41 s (36 atoms, 162 k-points) on 16 vCPUs (AMD EPYC).", "r²SCAN single point, 4 runs: from 2 s (3 atoms, 6,480 k-points) to 22 s (3 atoms, 10,368 k-points) on 4 vCPUs (AMD EPYC), summing to 50 s.", "Together these used 2.1 vCPU-hours.", "These runs were for 3 cuts of its faces together."]}}